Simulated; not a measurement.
{"material": "amorphous Sb₅₀As₁₉S₃₁", "nominal_atomic_percent": {"As": 19.0, "S": 31.0, "Sb": 50.0}, "how_its_cells_were_made": "A learned potential (a NEP) cooled 6 melts of about 100 atoms (starting temperature 1200 K) at 0.7 K/ps, under 0.3 GPa, and another, PET-MAD, annealed them. VASP, in r²SCAN+rVV10 without spin, then relaxed each glass's atoms and volume at 0 K. The melts were cooled under a load, which was chosen to bring six trial glasses near their measured densities. So fast a quench leaves more disorder than a real glass has, and the composition may really crystallise or unmix.", "cell": "Number 2 of 6. One cell's values scatter about the glass's.", "atoms_in_the_cell": {"As": 19, "S": 32, "Sb": 51}, "structure": {"method": "A learned potential's quench, last relaxed in r²SCAN+rVV10 by our DFT code.", "cubic_cell_side_angstrom": 14.292, "positions_angstrom": {"As": [[1.3, 6.58, 6.44], [11.92, 2.54, 3.7], [8.23, 1.07, 13.74], [8.96, 2.45, 1.38], [12.08, 7.91, 0.33], [11.79, 6.33, 11.43], [11.62, 8.54, 4.29], [5.7, 7.5, 6.97], [12.83, 3.91, 0.36], [8.48, 0.74, 3.17], [3.15, 4.22, 1.91], [5.39, 8.23, 9.33], [13.61, 13.5, 11.17], [1.19, 8.36, 12.06], [11.4, 10.26, 6.08], [11.24, 10.1, 11.02], [14.12, 5.86, 3.18], [7.83, 8.61, 6.36], [3.13, 0.08, 12.05]], "S": [[14.25, 10.47, 8.59], [2.49, 0.66, 3.27], [5.52, 2.3, 5.2], [13.93, 13.1, 1.31], [5.67, 13.22, 4.09], [4.15, 4.21, 7.72], [8.51, 7.47, 9.93], [8.06, 4.45, 6.59], [2.73, 11.52, 2.6], [7.76, 9.15, 0.69], [5.24, 5.73, 4.47], [1.9, 11.47, 13.24], [0.65, 9.45, 1.36], [4.76, 11.2, 10.75], [11.28, 7.5, 7.86], [3.22, 8.83, 9.05], [11.83, 0.0, 6.68], [5.43, 0.05, 8.97], [3.12, 9.66, 5.38], [11.35, 13.04, 3.37], [0.27, 2.71, 11.07], [4.24, 8.21, 14.0], [0.39, 3.07, 5.63], [1.95, 0.32, 8.41], [10.6, 2.2, 9.23], [5.76, 3.23, 11.65], [5.47, 11.34, 7.18], [8.22, 0.64, 6.94], [5.36, 11.79, 14.06], [13.31, 4.55, 8.52], [8.66, 10.99, 3.51], [8.34, 6.49, 3.07]], "Sb": [[5.56, 13.18, 11.97], [3.6, 1.53, 9.82], [11.01, 9.8, 1.92], [8.02, 13.19, 1.19], [2.0, 6.65, 1.7], [3.09, 10.82, 7.58], [7.57, 1.31, 9.21], [9.5, 13.6, 10.21], [10.51, 12.41, 14.16], [14.09, 10.11, 13.47], [5.5, 2.09, 13.86], [11.35, 3.85, 12.48], [9.65, 6.96, 5.21], [10.02, 7.7, 12.91], [0.62, 6.19, 13.47], [12.28, 11.97, 9.32], [1.77, 12.41, 10.92], [7.17, 4.25, 4.25], [0.91, 6.05, 9.04], [13.55, 11.05, 2.69], [8.26, 3.65, 11.42], [6.61, 10.01, 4.44], [6.12, 9.63, 13.12], [13.01, 0.23, 4.55], [10.19, 5.71, 9.34], [9.87, 12.36, 5.25], [5.64, 4.64, 1.03], [0.85, 8.78, 4.97], [0.12, 1.46, 13.19], [6.56, 10.63, 9.21], [6.41, 7.92, 2.33], [13.91, 11.11, 6.21], [6.37, 5.24, 8.21], [9.03, 5.07, 13.76], [8.96, 11.35, 11.99], [5.18, 6.19, 12.89], [3.22, 13.0, 4.5], [10.29, 2.0, 6.88], [9.84, 9.3, 8.78], [14.0, 1.1, 9.26], [2.1, 13.38, 1.12], [11.52, 1.7, 1.24], [0.16, 3.19, 3.14], [2.62, 2.88, 13.99], [13.52, 8.09, 10.24], [10.63, 0.56, 12.52], [2.74, 4.93, 12.0], [13.39, 5.16, 6.05], [11.74, 5.87, 2.0], [3.64, 4.01, 5.3], [5.77, 1.07, 3.01]]}}, "density": {"method": "The volume that VASP's r²SCAN+rVV10 gave after the learned potential's quench.", "known_error": "It was about 4% under the measured density in 32 chalcogenide glasses and films.", "g_per_cm3": 4.93}, "thermal_conductivity": {"method": "Calculated by the harmonic theory of Allen and Feldman, in r²SCAN+rVV10 without spin, by our plane-wave PAW DFT code. That relaxed the cell's atoms again at its volume, to 0.003 eV/Å, and found its force constants by perturbation theory, at 300 eV and Γ. They were interpolated to 4×4×4 wavevectors. The long-ranged forces of the Born charges are left out in this cell, and the levels there are smeared by 0.05 eV. A mode's diffusivity sums its couplings to the others by the heat flux, and we gave that sum's delta function a Gaussian's standard deviation of 0.42 meV, which is four spacings of the lower half of the modes. The modes have Bose–Einstein statistics, and the structure is frozen at every temperature. Anharmonicity, the long free paths of sound waves, any electrons' heat and a film's interfaces are left out.", "known_error": "It usually reads low, and it failed its check on changes. For about 35 chalcogenide glasses and films at room temperature, it gave a median of about 0.75 of the measured value, and 0.6 to 1.15 for eight in ten. Most bulk selenides read about 0.7, as did Ge₂Sb₂Te₅, the best-measured film, while one laboratory's films and two Te-rich glasses mostly read high. It followed the changes among bulk Ge–Ga–Se glasses, but among like tellurides it did worse than assuming none. Other temperatures are unchecked, and many such glasses soften or crystallise below 600 K.", "cautions": ["Some of these results are doubtful; see the notes after them."], "at_300_k_w_per_m_k": 0.158, "along_x_y_and_z_at_300_k_w_per_m_k": [0.157, 0.167, 0.151], "by_temperature_w_per_m_k": {"100 K": 0.143, "150 K": 0.151, "200 K": 0.155, "250 K": 0.157, "300 K": 0.158, "400 K": 0.159, "500 K": 0.16, "600 K": 0.16}, "notes_on_the_results": {"cautions": ["In this cell, some interpolated modes away from Γ are imaginary, and are left out.", "Its response to a field was very uneven, or off by over 10% by the program's estimate, so it was run again without the field."]}}, "run_times": ["r²SCAN+rVV10 relaxation, perturbation theory with a field and Allen–Feldman sums in our DFT code (102 atoms): 902 s on 16 vCPUs (AMD EPYC).", "r²SCAN+rVV10 relaxation, perturbation theory and Allen–Feldman sums in our DFT code (102 atoms): 700 s on 16 vCPUs (AMD EPYC)."]}